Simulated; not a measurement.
{"formula": "Sr2Te3O8", "space_group": "C2/c", "property": "band gap under pressure", "method": {"name": "r²SCAN, from cells of slightly less and more volume with the shape and atoms relaxed, at 0 K", "program": "dft", "known_error": "In our tests of r²SCAN on nine mostly stiff crystals without moments, the gap's dE/d ln V was on average 1.0 eV from the measured one and its dE/dP 7 meV per GPa, though a soft crystal's error per GPa can be many times that."}, "notes": ["The slopes leave out spin–orbit coupling, which can change them.", "The remaining notes are on the crystal's structure and ground state.", "The gap in r²SCAN is typically 20 to 30% too narrow, by our tests."], "values": {"gap_slope_with_pressure_meV_per_GPa": -62.4, "gap_slope_with_log_volume_eV": 1.21, "least_direct_gap_slope_with_log_volume_eV": 1.19, "hydrostatic_bulk_modulus_GPa": 19.4}, "structure": {"cell": {"a": 14.113, "b": 6.149, "c": 13.058, "beta": 95.86}, "sites": [["Sr", "8f", 0.224, 0.1751, 0.3521], ["Te", "4e", 0, 0.8913, 0.25], ["Te", "8f", 0.1394, 0.1481, 0.0737], ["O", "8f", 0.0568, 0.076, 0.3501], ["O", "8f", 0.1241, 0.0874, 0.6687], ["O", "8f", 0.1951, 0.3312, 0.1753], ["O", "8f", 0.2454, 0.0065, 0.0302]], "relaxed_in": "r²SCAN", "starting_structure": "a guess, made by putting other elements into another crystal's structure, and relaxing or resizing it with learned potentials"}, "ground_state": {"method": "r²SCAN", "program": "dft", "energy_above_hull_meV_per_atom": 40, "band_gap_eV": 4.18, "band_gap_with_spin_orbit_eV": 4.16, "magnetic_order": "none"}, "notes_on_the_results": {"notes": ["With 2% less and more volume (steps of 0.02 in ln V), and the shape and atoms relaxed, the pressure changes by +0.40 and −0.38 GPa, which is a bulk modulus of 19.4 GPa. Each 1% of volume changes a by 0.25%, b by 0.35% and c by 0.41%, and the angles too.", "The r²SCAN gap changes by −24 meV when squeezed and by +24 meV when stretched, so dE/d ln V is 1.21 eV and dE/dP is −62.4 meV per GPa.", "The gap stays direct, so the least direct gap has nearly the same slope."]}, "run_times": {"this_property": ["r²SCAN relaxation in a fixed cell, 9 runs (26 atoms, 72 k-points): from 27 s to 70 s (both of those: 6 steps) on 16 vCPUs, summing to 7.1 min.", "r²SCAN single point with band energies, 3 runs (26 atoms, bands at 26 k-points): from 16 s (24 k-points) to 28 s (16 k-points) on 16 vCPUs (Intel Xeon), summing to 60 s.", "Together these used 2.2 vCPU-hours."]}}